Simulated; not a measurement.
{"formula": "ZnHPO4·H2O", "space_group": "P-1", "property": "band gap under pressure", "method": {"name": "r²SCAN+rVV10, from cells of slightly less and more volume with the shape and atoms relaxed, at 0 K", "program": "dft", "known_error": "In our tests of r²SCAN on nine mostly stiff crystals without moments, the gap's dE/d ln V was on average 1.0 eV from the measured one and its dE/dP 7 meV per GPa, though a soft crystal's error per GPa can be many times that."}, "notes": ["Its molecules, chains or layers are only weakly bound to one another, so the modulus, and any slope per GPa, is rough.", "The remaining notes are on the crystal's structure and ground state.", "The gap in r²SCAN+rVV10 is typically 20 to 30% too narrow, by our tests."], "structure": {"cell": {"a": 6.389, "b": 7.648, "c": 12.286, "alpha": 72.59, "beta": 80.38, "gamma": 81.11}, "sites": [["Zn", "2i", 0.0043, 0.0542, 0.3016], ["Zn", "2i", 0.1413, 0.675, 0.9471], ["Zn", "2i", 0.3476, 0.8828, 0.0905], ["H", "2i", -0.0008, 0.79, 0.5286], ["H", "2i", 0.1802, 0.2867, 0.369], ["H", "2i", 0.1783, 0.5235, 0.7758], ["H", "2i", 0.2752, 1.0151, 0.5128], ["H", "2i", 0.3019, 0.2954, 0.6953], ["H", "2i", 0.3436, 0.6678, 0.7527], ["H", "2i", 0.3611, 0.4076, 0.4971], ["H", "2i", 0.3779, 0.0602, 0.6045], ["H", "2i", 0.3511, 0.4996, 0.2106], ["P", "2i", 0.1501, 0.1362, 0.8652], ["P", "2i", 0.3141, 0.6798, 0.3656], ["P", "2i", 0.3444, 0.287, 0.1132], ["O", "2i", 0.0624, 0.8115, 0.0675], ["O", "2i", 0.0968, 0.1832, 0.4043], ["O", "2i", 0.1408, 0.9708, 0.822], ["O", "2i", 0.1216, 0.8083, 0.3966], ["O", "2i", 0.1616, 0.4058, 0.0496], ["O", "2i", 0.1809, 0.3118, 0.7589], ["O", "2i", 0.1947, 0.6468, 0.7816], ["O", "2i", 0.2715, 0.4758, 0.4345], ["O", "2i", 0.3019, 0.9668, 0.5928], ["O", "2i", 0.2814, 0.0925, 0.1758], ["O", "2i", 0.3321, 0.0994, 0.9379], ["O", "2i", 0.3416, 0.6841, 0.2387], ["O", "2i", 0.3719, 0.3632, 0.2165], ["O", "2i", 0.4446, 0.7102, 0.966], ["O", "2i", 0.4796, 0.2797, 0.6019]], "relaxed_in": "r²SCAN+rVV10", "starting_structure": "a calculated one from the Materials Project"}, "values": {"gap_slope_with_pressure_meV_per_GPa": 51.9, "gap_slope_with_log_volume_eV": -2.91, "least_direct_gap_slope_with_log_volume_eV": -2.94, "hydrostatic_bulk_modulus_GPa": 56.1}, "ground_state": {"method": "r²SCAN+rVV10", "program": "dft", "energy_above_hull_meV_per_atom": 0, "band_gap_eV": 4.92, "magnetic_order": "none"}, "notes_on_the_results": {"notes": ["With 2% less and more volume (steps of 0.02 in ln V), and the shape and atoms relaxed, the pressure changes by +1.17 and −1.07 GPa, which is a bulk modulus of 56.1 GPa. Each 1% of volume changes a by 0.23%, b by 0.33% and c by 0.33%, and the angles too.", "The r²SCAN+rVV10 gap changes by +58 meV when squeezed and by −58 meV when stretched, so dE/d ln V is −2.91 eV and dE/dP is 51.9 meV per GPa.", "The least direct gap changes by +59 meV when squeezed and by −59 meV when stretched, so its dE/d ln V is −2.94 eV and its dE/dP is 52.4 meV per GPa."]}, "run_times": {"this_property": ["r²SCAN+rVV10 relaxation in a fixed cell, 11 runs (60 atoms, 84 k-points): from 45 s (1 step) to 2.5 min (6 steps) on 16 vCPUs, summing to 20 min.", "r²SCAN+rVV10 single point with band energies, 3 runs (60 atoms, bands at 62 k-points): from 24 s (18 k-points) to 31 s (24 k-points) on 16 vCPUs (AMD EPYC), summing to 84 s.", "Together these used 5.8 vCPU-hours."]}}